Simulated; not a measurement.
{"formula": "La3Pd4Ge2Si2", "space_group": "Immm", "property": "relaxed structure and formation energy", "method": {"name": "r²SCAN", "program": "dft", "known_error": "On alloys and other crystals with few anions or none in our tests, it missed measured formation enthalpies by 0.05 eV per atom and volumes by 1.5% on average. Its competing phases and elements may have used any of our builds. Put on one zero, their energies agreed within 0.13 meV per atom in nine of ten, but about one magnetic run in fifty ended in another state."}, "notes": ["A learned potential took the relaxation's first steps, and DFT finished it. No distortion of lower symmetry was looked for, except any that an order of spins or orbitals brings, so the crystal may be unstable against one.", "The hull is built from a list of measured and predicted phases of these elements, in the same method. Most of those were relaxed by a learned potential and then loosely by DFT, which in a few left the potential's cell as it was.", "In our tests the cohesive energies of 22 transition metals missed by 0.4 eV per atom on average, and a compound carries its elements' errors in proportion.", "The states at the Fermi level are averaged over about 0.1 eV.", "A label such as La1 counts that element's sites, in the structure's order.", "Our list of phases has no other structure of this formula, so none was compared."], "structure": {"cell": {"a": 4.294, "b": 4.328, "c": 24.888}, "sites": [["La", "2a", 0, 0, 0], ["La", "4j", 0.5, 0, 0.3528], ["Pd", "4i", 0, 0, 0.2486], ["Pd", "4j", 0.5, 0, 0.0943], ["Ge", "4j", 0.5, 0, 0.1959], ["Si", "4i", 0, 0, 0.4516]], "relaxed_in": "r²SCAN", "before_relaxation": {"source": "a calculated one from the Open Quantum Materials Database", "space_group": "Immm", "cell": {"a": 4.283, "b": 4.343, "c": 25.064}, "sites": [["La", "2a", 0, 0, 0], ["La", "4j", 0.5, 0, 0.3535], ["Pd", "4i", 0, 0, 0.249], ["Pd", "4j", 0.5, 0, 0.0945], ["Ge", "4j", 0.5, 0, 0.1956], ["Si", "4i", 0, 0, 0.452]]}}, "values": {"formation_energy_eV_per_atom": -0.956, "energy_above_hull_meV_per_atom": 35, "cohesive_energy_eV_per_atom": 5.07, "band_gap_eV": 0.0, "states_at_fermi_level_per_eV_per_atom": 0.67, "unenhanced_sommerfeld_coefficient_mJ_per_K2_per_mol_of_atoms": 1.58, "density_g_per_cm3": 7.49, "volume_Å3_per_atom": 21.02, "magnetic_order": "none", "dimensions_of_bonding": 3, "is_polar": false, "nearest_neighbours_Å": {"Si–Si": 2.41, "Pd–Si": 2.45, "Pd–Ge": 2.52, "La–Pd": 3.18, "La–Si": 3.26}, "neighbours": {"La1": "4 Pd at 3.18 Å and 8 Si at 3.28 Å", "La2": "2 Si at 3.26 Å, 4 Ge at 3.28 Å and 8 Pd (6 at 3.32 and 2 at 3.37 Å) [1 more Ge at 3.90 Å]", "Pd1": "4 Ge (2 at 2.52 and 2 at 2.57 Å), 4 Pd at 3.05 Å and 4 La (2 at 3.32 and 2 at 3.37 Å)", "Pd2": "2 Si at 2.45 Å, 1 Ge at 2.53 Å and 6 La (2 at 3.18 and 4 at 3.32 Å)", "Ge": "5 Pd (2 at 2.52, 1 at 2.53 and 2 at 2.57 Å) and 4 La at 3.28 Å [1 more La at 3.90 Å]", "Si": "1 Si at 2.41 Å, 2 Pd at 2.45 Å and 6 La (2 at 3.26 and 4 at 3.28 Å)"}, "lowest_mixture_of_other_formulas": [{"formula": "LaPdGe", "space_group": "Pnma", "share_of_atoms": 0.545, "formation_energy_eV_per_atom": -1.019, "structure_is_by_analogy": true}, {"formula": "LaPd2Si2", "space_group": "I4/mmm", "share_of_atoms": 0.455, "formation_energy_eV_per_atom": -0.958, "structure_is_from": "the Materials Project"}], "energy_above_that_mixture_meV_per_atom": 35}, "notes_on_the_results": {"notes": ["The formation energy is relative to double hcp La, fcc Pd (ferromagnetic in r²SCAN, unlike the real metal; the moments lower that metal by about 10 meV per Pd atom), diamond Ge and diamond Si.", "No lower state came from starting with parallel or opposed spins."]}, "run_times": {"relaxation_and_ground_state": ["The learned potential PET-MAD, first guess at the structure, which DFT may not use (11 atoms): 15 s on 4 vCPUs (AMD EPYC).", "r²SCAN single point, 8 runs (11 atoms): from 14 s (128 k-points, light settings) to 37 s (400 k-points) on 4 vCPUs (AMD EPYC), summing to 3.0 min.", "r²SCAN single point, 5 runs (22 atoms, spin-polarised, light settings): from 18 s to 31 s (both of those: 64 k-points) on 16 vCPUs, summing to 2.1 min.", "r²SCAN relaxation (11 atoms, 200 k-points, 6 steps): 16 s on 16 vCPUs (AMD EPYC).", "r²SCAN single point with band energies (11 atoms, 200 k-points, bands at 171 k-points): 19 s on 16 vCPUs (AMD EPYC).", "Together these used 56 vCPU-minutes."]}}